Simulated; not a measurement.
{"formula": "AgZnF3", "space_group": "R-3", "property": "spin–orbit splittings at the band edges", "method": {"name": "r²SCAN with spin–orbit coupling", "program": "dft", "known_error": "In our tests on 11 semiconductors with no atom heavier than tellurium, r²SCAN's split-off energies were typically 5% under the measured ones (in Carrier and Wei, arXiv:cond-mat/0403409), while its gaps are usually too narrow, and its spin splittings have had only one test against measurement (Sakano et al., arXiv:1205.3005)."}, "notes": ["The bands, and so the gap, were made self-consistent with spin–orbit coupling, with no atom moved.", "The crystal has an inversion, which with time reversal keeps every level twofold, so no band's spins are split.", "The remaining notes are on the crystal's structure and ground state.", "r²SCAN puts Cu's and Ag's filled d levels too high, so such a compound's gap is typically 1 to 2 eV too narrow, and can close."], "values": {"r²SCAN_gap_without_the_coupling_eV": 1.82, "r²SCAN_gap_with_the_coupling_eV": 1.75, "valence_top_at": "Γ", "conduction_bottom_at": "Γ", "valence_spin_splitting_meV": 0, "valence_spin_splitting_coefficient_α_eV_Å": 0, "conduction_spin_splitting_meV": 0, "conduction_spin_splitting_coefficient_α_eV_Å": 0}, "structure": {"cell": {"a": 5.384, "c": 16.433}, "sites": [["Ag", "6c", 0, 0, 0.1438], ["Zn", "6c", 0, 0, 0.3402], ["F", "18f", 0.01, 0.3873, 0.9305]], "relaxed_in": "r²SCAN", "starting_structure": "a calculated one from the Alexandria database"}, "ground_state": {"method": "r²SCAN", "program": "dft", "energy_above_hull_meV_per_atom": 27, "magnetic_order": "none"}, "notes_on_the_results": {"notes": ["Without the coupling, neither edge is a threefold level that lies clear of the other bands, so no split-off energy is given.", "The remaining notes are on the crystal's structure and ground state.", "The crystal lies 27 meV per atom above another structure of this formula, one built by analogy in space group R-3c."]}, "run_times": {"this_property": ["r²SCAN+SOC single point with band energies (10 atoms, 81 k-points, with a search for the band edges over many further k-points): 9 s on 16 vCPUs (AMD EPYC)."]}}